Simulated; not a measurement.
{"formula": "Pd7AsP2", "space_group": "I4/mmm", "property": "electric field gradients and quadrupole couplings", "method": {"name": "r²SCAN", "program": "dft", "known_error": "In our tests on 74 crystals, 83 quadrupole couplings of various elements lay typically 10% from the measured ones, and within 25% four times in five, though small ones can be far off."}, "notes": ["The gradients are for atoms at rest. Vzz is the tensor's principal value of largest size. A coupling is the size of eQVzz/h, for the isotope's tabulated quadrupole moment Q (Stone, IAEA, INDC(NDS)-0833, 2021). A site's number counts its element's sites in the structure's order."], "caution": "Some of these results are doubtful; see the notes after them.", "values": {"sites": {"Pd1": {"Vzz_1e21_V_per_m2": null}, "Pd2": {"Vzz_1e21_V_per_m2": null}, "Pd3": {"Vzz_1e21_V_per_m2": null}, "As": {"Vzz_1e21_V_per_m2": 6.15, "asymmetry": 0.0, "Vzz_axis": "along c", "isotope": "75As", "quadrupole_coupling_size_MHz": 46.2, "highest_NQR_line_MHz": 23.1}, "P": {"Vzz_1e21_V_per_m2": 0.08, "asymmetry": 0.0}}}, "structure": {"cell": {"a": 3.95, "c": 19.533}, "sites": [["Pd", "2a", 0, 0, 0], ["Pd", "4d", 0, 0.5, 0.25], ["Pd", "8g", 0, 0.5, 0.1052], ["As", "2b", 0, 0, 0.5], ["P", "4e", 0, 0, 0.1718]], "relaxed_in": "r²SCAN", "starting_structure": "a calculated one from the Alexandria database"}, "ground_state": {"method": "r²SCAN", "program": "dft", "energy_above_hull_meV_per_atom": 76, "magnetic_order": "none"}, "notes_on_the_results": {"notes": ["In 10²¹ V/m², Vzz comes out as −3.33 (asymmetry 0.00) at Pd1, −0.52 (asymmetry 0.00) at Pd2 and +1.38 (asymmetry 0.67) at Pd3. That isn't given as a value, since it's what is left of large parts that cancel, on which our codes have disagreed.", "By Löwdin's projections, As's p orbital along the axis of Vzz holds 1.11 electrons, and the two across it 1.17 each on average. These counts move charge from anions to cations, so they compare only between sites with like neighbours, and to about 0.03 electron. In our tests an imbalance of under 0.2 electron followed the gradient poorly.", "At P, a coarser mesh of k-points may change the gradient by up to a quarter, or by 0.04 × 10²¹ V/m² where it is small."]}, "run_times": {"this_property": ["r²SCAN single point with electric field gradients, 2 runs (10 atoms): 11 s (1,600 k-points) and 17 s (2,700 k-points) on 16 vCPUs (AMD EPYC).", "r²SCAN single point (10 atoms, 675 k-points): 19 s on 4 vCPUs (AMD EPYC).", "Together these used 8.7 vCPU-minutes."]}}